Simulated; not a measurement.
{"formula": "YTi4N6", "space_group": "Cmcm", "property": "surface energy and work function", "of": {"face": "(0 0 1)", "terminations": ["N, with Ti at 0.33 Å beneath it as cut", "YN, with N at 1.45 Å beneath it as cut"]}, "method": {"name": "r²SCAN on a slab", "program": "dft", "known_error": "In our r²SCAN tests, work functions were 0.2 eV too low on average and up to 0.7 (37 faces of 16 crystals), and five elements' mean surface energies within 21% of measurement; compounds' are untested."}, "notes": ["The surface stress is rough: in our test on one face of a metal, it went from 0.8 to 1.9 N/m with the mesh and the thickness.", "The cut breaks 33.3 Y–Ti (3.13 to 3.45 Å), 20.0 Y–N (2.40 to 2.81 Å) and 6.7 Ti–N (1.90 Å) bonds per nm², for the two new faces together.", "The slab's two sides differ, so its energy and stress are their means, and any pair of numbers is in the order of the terminations.", "The slab is bare and stoichiometric. A learned potential (PET-OMat) chose its cut and starting positions, from which r²SCAN relaxed it, with its middle held. A reconstruction may have been missed, and no other thickness was tried."], "values": {"mean_surface_energy_J_per_m2": 1.92, "work_function_eV": [4.31, 1.99], "mean_tensile_surface_stress_averaged_over_directions_N_per_m": -1.8, "outer_atoms_move_out_from_slab_middle_A": [{"N": -0.06}, {"Y": -0.24, "N": -0.05}]}, "structure": {"cell": {"a": 3.016, "b": 9.947, "c": 15.403}, "sites": [["Y", "4c", 0, 0.1511, 0.25], ["Ti", "8f", 0, 0.1072, 0.6338], ["Ti", "8f", 0, 0.3706, 0.5488], ["N", "4a", 0, 0, 0], ["N", "4c", 0, 0.8276, 0.25], ["N", "8f", 0, 0.2679, 0.0837], ["N", "8f", 0, 0.4659, 0.6556]], "relaxed_in": "r²SCAN", "starting_structure": "a calculated one from the Alexandria database", "slab": {"atoms": 22, "thickness_A": 15.4, "surface_cell": {"a": 3.02, "b": 5.2, "gamma": 73.1}}}, "ground_state": {"method": "r²SCAN", "program": "dft", "energy_above_hull_meV_per_atom": 0, "magnetic_order": "none"}, "run_times": {"this_property": ["The learned potential PET-OMat, first guess at the structure, which DFT may not use (22 atoms): 11 s on 4 vCPUs (AMD EPYC).", "The learned potential PET-OMat, screening and relaxations of candidate slabs, 5 runs: from 21 s (at most 112 atoms) to 6.2 min (at most 112 atoms, 14 faces) on 16 vCPUs (AMD EPYC), summing to 13 min.", "r²SCAN relaxation in a fixed cell, 3 runs (cell with vacuum): from 32 s (22 atoms, 84 k-points, 5 steps) to 2.0 min (110 atoms, 18 k-points, 7 steps) on 16 vCPUs (AMD EPYC), summing to 4.1 min.", "r²SCAN single point, 6 runs: from 37 s (22 atoms, 990 k-points) to 2.4 min (110 atoms, 36 k-points, cell with vacuum) on 16 vCPUs, summing to 8.8 min.", "Together these used 7.0 vCPU-hours.", "These runs were for 3 cuts of its faces together."]}}